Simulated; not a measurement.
{"property": "core-level binding energies and their shifts (XPS)", "surface": "bare Ir(111)", "species": "What this step leaves on the surface.", "step": "Further dissociation, on bare Ir(111): first MoCl₅ dissociates at its bond to Cl; and in this step the fragment gives Cl to the face", "equation": "MoCl₄* → MoCl₃* + Cl*", "notation": "A star marks what is bound to the surface.", "molecules": ["MoCl₅, molybdenum pentachloride"], "series": ["Core levels after a step on several surfaces: first MoCl₅ dissociates at its bond to Cl; and in this step the fragment gives Cl to the face, changing the surface", "Core levels after a step on bare Ir(111): first MCl₅ dissociates at its bond to Cl; and in this step the fragment gives Cl to the face, changing the central atom M", "Core levels after a step on bare Ir(111): first a precursor of Mo dissociates at its bond to Cl; and in this step the fragment gives Cl to the face, changing the rest of the precursor", "Core levels after a step on bare Ir(111): MoCl₅ loses one Cl after another, the first as it arrives from the gas, changing the number of ligands already lost"], "slab": "The slab was cut from the bulk crystal, with 4 atomic layers. The lowest 2 are held at the bulk's places. Here its cell has 64 Ir, Mo and 5 Cl in all, on 1.02 nm², which makes 0.98 of the added species per nm².", "definition": "A binding energy is the energy that takes one electron out of that atom's core shell, with the other electrons relaxed and the nuclei held, as in the main line of an X-ray photoelectron spectrum (XPS). It counts from the Fermi level. For a shift from a gas, the clean face's work function is added. A shift is this line less the other, so that a positive one is a higher binding energy. Its initial-state part is the change in the depth of the shell's Kohn–Sham level without a hole, and its final-state part is the rest, which is negative where the hole is better screened. Satellites, multiplets and vibrations are left out.", "method": "Plane-wave PAW DFT in VASP 6.6.1, in r²SCAN, RPBE and PBEsol, all on that one structure, with a cutoff of 450 eV, real-space projectors, Gaussian smearing of 0.15 eV, a shifted 3×3 mesh, and the Coulomb kernel cut off across the vacuum. The PAW files are Ir, Mo_sv and Cl_GW. Each energy is the difference of two self-consistent total energies, with and without the hole (ΔSCF). The hole is spherical and has no spin, and the rest of the core is frozen. The runs are spin-polarised, with a free moment. The electron goes to the Fermi level. Our own classical correction, for a charge and its mirror image with the calculated dipole, takes out the repulsion of the hole's periodic images. Charges are Bader's, from critic2, and count the hole's own. They're only a rough guide to a shift, since a hole makes its atom's basin swell, and the border between two atoms of one element moves easily. So a species' gain of Bader electrons overstates what the hole draws from the slab, most of all where its atom is bonded to the surface. A bond here is a distance within about 0.4 Å of the sum of two covalent radii.", "scale": "The calculation gives only differences, so each functional is made to match one measured line of each element, which no shift depends on: Mo 3d5/2 at 227.9 eV from the Fermi level in molybdenum (as given by the X-Ray Data Booklet); Cl 2p3/2 at 207.39 eV in HCl gas (as given by Beach, 1985); Ir 4f7/2 at 60.8 eV from the Fermi level in iridium (as given by the X-Ray Data Booklet).", "known_errors": "Our lab check was on faces of metals, clean and with atoms or small molecules. r²SCAN missed 19 measured shifts of the substrate's own top atoms by 0.07 eV on average, or 20% of their mean size (RPBE by 0.06 eV and PBEsol by 0.06 eV), and by 0.1 at most, and had the right sign in 15 of the 15 of 0.2 eV or more. It missed 34 binding energies by 0.20 eV on average, or 0.05% (RPBE by 0.26 eV and PBEsol by 0.27 eV), and by 0.7 at most. In a change of those from one species or surface to another it missed by 0.29 eV, or 23% of the changes' mean size. That met our own marks. It had no case like this one, with such a species on this sort of substrate, so these values' errors may be larger. A transition metal's own line in a compound is less sure: r²SCAN missed 6 measured shifts of Ti, Cr, Fe and Co between gases by 0.45 eV on average, or 18% (HSE06 by 0.30 eV). The scale of Mo is set in a metallic crystal, and carries over to other materials less well. On such scales r²SCAN's binding energies of gases were off from measurements by -0.1 to +0.1 eV for Sn, -1.2 to -0.3 eV for Ti, -1.1 to -0.3 eV for Cr, +0.3 to +0.4 eV for Fe and +0.2 to +0.9 eV for Co (at most 0.3%), and no other element was tested. A distance between such a line and another element's has that error too, and shifts between like compounds should be surer. On the molecules by which we chose the PAW files, r²SCAN's shifts differed on average from those of all-electron PySCF, whose whole core relaxes, by 0.17 eV for Mo (3%; 4 molecules; 0.04 eV in the final-state part alone) and 0.09 eV for Cl (3%; 7 molecules; 0.03 eV in the final-state part alone). No all-electron calculation has tested the frozen core of Ir. In tests on Al, Cu or Ru, a line moved by 0.02 eV on average and 0.07 at most with the holes twice as far apart, at the same coverage (6 holes, in PBEsol); by 0.01 eV on average and 0.02 at most with a finer k-mesh (6 holes, in PBEsol); by 0.04 eV on average and 0.14 at most with a cutoff of 600 eV and exact projectors (6 holes, in r²SCAN). At the top of a tall species the holes' distance moved one by 0.11 eV. No thicker slab of a metal was tested. No shift of a surface species from a free molecule was checked against measurements, and such a one also has the error of the face's vacuum level. The lines are for this coverage, and include the field of the species in the other cells. In three PBEsol tests outside metals, a quarter of the coverage moved a line by 0.14 to 0.37 eV, or 14 to 27% of the species' change to the vacuum level. A line also depends on its structure: bonds 0.02 Å shorter moved one molecule's Hf 4f by 0.22 eV.", "substrate": {"about": "Its own lines are of a hole in a supercell of 64 atoms of the bulk crystal, at the slab's calculated lattice. The scales' crystals have lattices of their own, so even a pure metal's line can differ a little from the one that sets its scale.", "binding_energy_eV": {"Ir 4f7/2": {"r²SCAN": 60.81, "RPBE": 60.81, "PBEsol": 60.81}}, "clean_face's_work_function_eV": {"r²SCAN": 5.56, "RPBE": 5.35, "PBEsol": 5.64}, "work_function_with_the_species_in_r²SCAN_eV": 5.76}, "lines": [{"line": "Mo 3d5/2", "atom": "Mo1", "which_is": "Mo in Cl3Mo, bonded to 3 Cl, and to 3 Ir of the surface", "atoms_like_it_with_itself": 1, "bond_lengths_ang": {"Cl": [2.34, 2.39, 2.43], "surface Ir": [2.38, 2.41, 3.02]}, "height_over_the_clean_face's_outermost_heavy_atom_ang": 2.1, "binding_energy_eV": {"r²SCAN": 228.68, "RPBE": 228.57, "PBEsol": 228.57}, "shifts": [{"from": "free Mo(CO)6's Mo bonded to 6 C", "eV": {"r²SCAN": -0.6, "RPBE": -0.79, "PBEsol": -0.58}, "initial-state_part_in_r²SCAN_eV": 2.64, "final-state_part_in_r²SCAN_eV": -3.24}], "in_r²SCAN": {"bader_charge_without_and_with_the_hole_e": [1.45, 1.0], "species'_gain_of_bader_electrons_with_the_hole": 1.3, "correction_for_the_hole's_images_already_included_eV": 0.0}}, {"line": "Cl 2p3/2", "atom": "Cl2", "which_is": "Cl, bonded to 3 Ir of the surface", "atoms_like_it_with_itself": 1, "bond_lengths_ang": {"surface Ir": [2.48, 2.49, 2.53]}, "height_over_the_clean_face's_outermost_heavy_atom_ang": 1.9, "binding_energy_eV": {"r²SCAN": 198.64, "RPBE": 198.73, "PBEsol": 198.79}, "shifts": [{"from": "free HCl's Cl bonded to H", "eV": {"r²SCAN": -3.19, "RPBE": -3.31, "PBEsol": -2.96}, "initial-state_part_in_r²SCAN_eV": 1.63, "final-state_part_in_r²SCAN_eV": -4.82}], "in_r²SCAN": {"bader_charge_without_and_with_the_hole_e": [-0.35, 0.02], "species'_gain_of_bader_electrons_with_the_hole": 0.7, "correction_for_the_hole's_images_already_included_eV": 0.0}}, {"line": "Cl 2p3/2", "atom": "Cl3", "which_is": "Cl, bonded to 2 Ir of the surface", "atoms_like_it_with_itself": 1, "bond_lengths_ang": {"surface Ir": [2.44, 2.45]}, "height_over_the_clean_face's_outermost_heavy_atom_ang": 2.1, "binding_energy_eV": {"r²SCAN": 198.08, "RPBE": 198.18, "PBEsol": 198.24}, "shifts": [{"from": "free HCl's Cl bonded to H", "eV": {"r²SCAN": -3.75, "RPBE": -3.85, "PBEsol": -3.51}, "initial-state_part_in_r²SCAN_eV": 0.95, "final-state_part_in_r²SCAN_eV": -4.7}], "in_r²SCAN": {"bader_charge_without_and_with_the_hole_e": [-0.37, 0.03], "species'_gain_of_bader_electrons_with_the_hole": 0.7, "correction_for_the_hole's_images_already_included_eV": 0.0}}, {"line": "Cl 2p3/2", "atom": "Cl4", "which_is": "Cl in Cl3Mo, bonded to Mo, and to Ir of the surface", "atoms_like_it_with_itself": 2, "bond_lengths_ang": {"Mo": [2.43], "surface Ir": [2.37]}, "height_over_the_clean_face's_outermost_heavy_atom_ang": 2.4, "binding_energy_eV": {"r²SCAN": 198.37, "RPBE": 198.46, "PBEsol": 198.52}, "shifts": [{"from": "free HCl's Cl bonded to H", "eV": {"r²SCAN": -3.45, "RPBE": -3.57, "PBEsol": -3.23}, "initial-state_part_in_r²SCAN_eV": 1.02, "final-state_part_in_r²SCAN_eV": -4.47}], "in_r²SCAN": {"bader_charge_without_and_with_the_hole_e": [-0.41, 0.02], "species'_gain_of_bader_electrons_with_the_hole": 0.76, "range_of_the_like_atoms'_initial-state_shifts_from_this_one_eV": [0.0, 0.15], "correction_for_the_hole's_images_already_included_eV": -0.01}}, {"line": "Cl 2p3/2", "atom": "Cl5", "which_is": "Cl in Cl3Mo, bonded to Mo", "atoms_like_it_with_itself": 1, "bond_lengths_ang": {"Mo": [2.34]}, "height_over_the_clean_face's_outermost_heavy_atom_ang": 4.4, "doubt": "The hole draws much of an electron from the slab, although it lies over 4 Å above the surface. That state may be weak in a spectrum, whose main line would then lie higher.", "binding_energy_eV": {"r²SCAN": 197.37, "RPBE": 197.48, "PBEsol": 197.52}, "shifts": [{"from": "free HCl's Cl bonded to H", "eV": {"r²SCAN": -4.46, "RPBE": -4.56, "PBEsol": -4.23}, "initial-state_part_in_r²SCAN_eV": -0.59, "final-state_part_in_r²SCAN_eV": -3.87}], "in_r²SCAN": {"bader_charge_without_and_with_the_hole_e": [-0.53, 0.03], "species'_gain_of_bader_electrons_with_the_hole": 0.89, "correction_for_the_hole's_images_already_included_eV": -0.11}}, {"line": "Ir 4f7/2", "atom": "Ir6", "which_is": "surface Ir bonded to 9 Ir, and to Cl and Mo of the species", "atoms_like_it_with_itself": 1, "bond_lengths_ang": {"Ir": "2.67 to 2.83", "species Cl": [2.37], "species Mo": [3.02]}, "height_over_the_clean_face's_outermost_heavy_atom_ang": 0.1, "binding_energy_eV": {"r²SCAN": 60.6, "RPBE": 60.6, "PBEsol": 60.61}, "shifts": [{"from": "the substrate's own line", "eV": {"r²SCAN": -0.21, "RPBE": -0.21, "PBEsol": -0.2}, "initial-state_part_in_r²SCAN_eV": -0.24, "final-state_part_in_r²SCAN_eV": 0.03}], "in_r²SCAN": {"bader_charge_without_and_with_the_hole_e": [0.06, -0.1], "correction_for_the_hole's_images_already_included_eV": 0.0}}, {"line": "Ir 4f7/2", "atom": "Ir7", "which_is": "surface Ir bonded to 9 Ir, and to Cl of the species", "atoms_like_it_with_itself": 6, "bond_lengths_ang": {"Ir": "2.66 to 2.78", "species Cl": [2.44]}, "height_over_the_clean_face's_outermost_heavy_atom_ang": 0.0, "binding_energy_eV": {"r²SCAN": 60.5, "RPBE": 60.5, "PBEsol": 60.52}, "shifts": [{"from": "the substrate's own line", "eV": {"r²SCAN": -0.31, "RPBE": -0.31, "PBEsol": -0.29}, "initial-state_part_in_r²SCAN_eV": -0.35, "final-state_part_in_r²SCAN_eV": 0.04}], "in_r²SCAN": {"bader_charge_without_and_with_the_hole_e": [0.09, -0.08], "range_of_the_like_atoms'_initial-state_shifts_from_this_one_eV": [-0.08, 0.16], "correction_for_the_hole's_images_already_included_eV": 0.0}}, {"line": "Ir 4f7/2", "atom": "Ir8", "which_is": "surface Ir bonded to 9 Ir, and to Mo of the species", "atoms_like_it_with_itself": 2, "bond_lengths_ang": {"Ir": "2.63 to 2.90", "species Mo": [2.41]}, "height_over_the_clean_face's_outermost_heavy_atom_ang": 0.2, "binding_energy_eV": {"r²SCAN": 60.67, "RPBE": 60.64, "PBEsol": 60.64}, "shifts": [{"from": "the substrate's own line", "eV": {"r²SCAN": -0.14, "RPBE": -0.16, "PBEsol": -0.17}, "initial-state_part_in_r²SCAN_eV": -0.28, "final-state_part_in_r²SCAN_eV": 0.14}], "in_r²SCAN": {"bader_charge_without_and_with_the_hole_e": [-0.23, -0.38], "correction_for_the_hole's_images_already_included_eV": 0.0}}], "agreement_of_the_functionals": {"shifts_whose_sign_they_agree_on": 8, "shifts_whose_sign_they_disagree_on": 0, "their_mean_span": "0.21 eV, or 10% of the shifts' mean size"}, "clean_face's_top_atoms'_binding_energies_in_r²SCAN_eV": ["Ir bonded to 9 Ir, 0.0 Å deep: 60.34", "Ir bonded to 12 Ir, 2.2 Å deep: 60.96"], "structure": {"about": "In Å, with z along the outward normal. The atoms with lines are numbered, and the rest of the species and the slab's nearest atoms follow.", "cell_ang": [[10.844, 0.0, 0.0], [-5.422, 9.391, 0.0], [0.0, 0.0, 21.0]], "atoms": ["Mo1 0.00 0.00 0.00", "Cl2 1.30 6.20 -0.12", "Cl3 3.44 3.39 0.02", "Cl4 -0.07 -2.40 0.37", "Cl5 0.21 -0.07 2.33", "Ir6 -0.05 2.29 -1.97", "Ir7 4.07 4.56 -2.03", "Ir8 -1.48 -0.12 -1.90", "Cl -0.07 2.36 0.40", "Ir -0.02 -2.49 -1.99", "Ir 1.42 -0.13 -1.90", "Ir 2.73 2.23 -2.02", "Ir 2.67 6.96 -2.04", "Ir -0.08 6.97 -2.04", "Ir 1.29 4.60 -2.08", "Ir -4.10 -0.07 -2.06", "Ir 5.37 5.39 -4.19", "Ir 4.04 3.03 -4.24", "Ir -2.76 2.25 -2.07", "Ir -1.43 4.60 -2.08", "Ir 1.32 3.04 -4.18", "Ir 5.43 2.22 -2.08", "Ir 6.77 4.57 -2.07", "Ir 2.69 5.38 -4.23", "Ir -1.38 3.02 -4.22", "Ir -1.40 -1.66 -4.17", "Ir -0.03 0.69 -4.20", "Ir -2.73 0.68 -4.24"]}, "run_times": ["the ground state of a slab in VASP, in PBEsol and then RPBE and then r²SCAN (70 atoms): 4,037 s on 16 vCPUs (AMD EPYC).", "a core hole of a slab in VASP, in PBEsol and then RPBE and then r²SCAN, 8 runs (70 atoms): 4,523 to 5,386 s each on 16 vCPUs (AMD EPYC, Intel Xeon)."]}